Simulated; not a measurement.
{"step": "BBr2* → BBr* + Br*", "face": "Mo(111)", "about": "Part of a network of reactions for the thermal atomic layer deposition of Mo on itself. The slab was cut from the crystal at rev-vdW-DF2's lattice (a = 3.149 Å), and is 9.7 Å thick, with its lowest 50% of atoms held. In rev-vdW-DF2 its surface energy is 8% above that of the lowest face that was tried, (110). In rev-vdW-DF2's tests of this slab with Cl, CO and an adatom, a finer k-mesh than the energies' moved an energy of adsorption by up to 0.03 eV (1.5%), a wider cell (where the site was the same) by 0.010 eV (0.6%), and more held layers by 0.06 eV (3.7%), where the percentages are of those energies' mean size.", "method": "Plane-wave PAW DFT in our DFT code. rev-vdW-DF2 made the structures and vibrations, from starts that learned potentials proposed, and r²SCAN+rVV10, optB88-vdW and RPBE are single points on those structures. optB88-vdW is close kin to rev-vdW-DF2, so their agreement shows little, and RPBE has no dispersion, so it binds large fragments too weakly. A star marks what is adsorbed. Each fragment is alone in its cell on a clean face, where a film that grows is crowded and rough. Energies are electronic, with no zero-point energy unless they say so. The slab is Mo84, with its lowest 42 atoms held, in a cell of 1.20 nm² by 25 Å, with a dipole correction. Its k-mesh is 2×2 shifted for structures and 3×3 shifted for energies, which are extrapolated from a Gaussian smearing of 0.2 eV. Each energy had a search for lower electronic states. rev-vdW-DF2's also tested for a magnet, and the other methods have spin only where it found one. Wavenumbers are with the slab held still, so by the reduced mass the stretch of a bond to one of its atoms is too low, by up to about half where that atom is much the lighter. Reactants and products are each at their lowest found, and apart, from runs that aren't among those timed here. Atoms count as bonded within 1.22 times the sum of their covalent radii plus 0.1 Å, and hollows of different stacking aren't told apart.", "search": "The learned potential PET-MAD began 18 scans and 40 guesses with the bonds half made, and refined the lowest, which it also tried at 24 other places. Another learned potential climbed from 32 copies of the lowest tops. DFT tried 1 of the lowest paths, and a lower one may exist. Moves between sites and conformers are taken to be faster than the step. One calculator jumped between all these structures, which is the likely cause of any warning on its trajectory's energy.", "known_errors": ["Against 15 barriers of small molecules on Ru, Rh, Ir and NiAl, derived from measurements (three are those of functionals that match molecular beams, one of them RPBE), the mean absolute error was 0.41 eV (46% of the mean size) in rev-vdW-DF2, 0.50 (55%) in r²SCAN+rVV10, 0.35 (39%) in optB88-vdW and 0.16 (18%) in RPBE. On average rev-vdW-DF2 put the 7 from the gas 0.56 eV (77%) too low, the 5 splittings on the surface 0.29 eV (31%) too low and the 3 recombinations 0.28 eV (22%) too high. In rev-vdW-DF2, 29 differences between them of over 0.2 eV (0.87 on average) were 58% off, and 86% had the right sign. So rev-vdW-DF2 missed our pass mark (0.2 eV and 25%, with differences under 50% off and 85% right in sign). RPBE met it. Trends between faces are barely tested. No measured case had a halogen, a precursor or a large ligand, or was on Mo or a silicide.", "A random 162 steps were searched again on PET-MAD alone, about three times as hard and from another seed. In rev-vdW-DF2 its top was over 0.1 eV lower (about 14% of a typical barrier) in 24, and that much higher in 11. Only 10 of the lower ones were converged saddles that lead to the products, and those were at most 0.5 eV lower.", "As a test of the program alone, VASP made r²SCAN+rVV10 single points on the same structures for 1099 steps of smaller fragments without spin. Its barriers differed from our DFT code's by a mean 0.004 eV (0.6% of their mean size), and by at most 0.03."], "outcome": "In DFT a rough band between a minimum of the reactants and one of the products showed no saddle above both, so the top is the highest minimum on it.", "top_above_the_reactants_eV": {"rev-vdW-DF2": 0.0, "r²SCAN+rVV10": 0.0, "optB88-vdW": 0.0, "RPBE": 0.0, "range": "0.00 eV, of values near zero (0.00 eV without RPBE)"}, "rates": {"about": "By transition-state theory, at kT/h over the highest in free energy of the top and the two sides, with no tunnelling, diffusion or count of equivalent paths. Where two fragments meet, a constant is per site, and is to be multiplied by both coverages. The adsorbate's atoms vibrate harmonically on a rigid slab, with imaginary modes and those under 50 cm⁻¹ raised to that, which understates the entropy of what is loosely bound.", "°C": [200, 300, 400], "forward": {"rev-vdW-DF2_zero_point_change_to_the_top_eV": 0.0, "rev-vdW-DF2_prefactor_over_the_top_at_300_°C_per_s": "1.2e+13", "log10_rate_constant_per_s": {"rev-vdW-DF2": [13.0, 13.1, 13.1], "r²SCAN+rVV10": [13.0, 13.1, 13.1], "optB88-vdW": [13.0, 13.1, 13.1], "RPBE": [13.0, 13.1, 13.1], "range": [0.0, 0.0, 0.0], "range_without_RPBE": [0.0, 0.0, 0.0]}}}, "in_rev-vdW-DF2": {"apart": {"BBr2*": "Br to 1 Mo (×2); B to 2 Mo", "Br*": "Br to 3 Mo"}, "along_the_path": {"before": {"eV_against_the_top_on_the_structures_mesh": 0.0, "parting_Br1–B2_Å": 2.11, "bonded": "Br to 1 Mo (×2); B to 2 Mo"}, "top": {"eV_against_the_top_on_the_structures_mesh": 0.0, "parting_Br1–B2_Å": 2.11, "bonded": "Br to 1 Mo (×2); B to 2 Mo"}, "after": {"eV_against_the_top_on_the_structures_mesh": -2.27, "parting_Br1–B2_Å": 3.96, "bonded": "Br to 3 Mo (×2); B to 4 Mo"}}, "at_the_top": {"bonds_to_the_slab_Å": {"Br1–Mo(s)": [2.66], "B2–Mo(s)": [2.17, 2.48], "Br3–Mo(s)": [2.66]}, "own_bonds_Å": {"Br1–B2": 2.11, "B2–Br3": 2.11}, "bader_charge_e": -0.84, "bader_charges_e": {"Br1": -0.49, "B2": 0.13, "Br3": -0.49}, "work_function_eV": {"clean": 4.27, "with_it": 4.39}, "d_band_centre_of_the_bonded_atoms_when_clean_eV": -0.12, "largest_move_of_a_slab_atom_Å": 0.16, "wavenumbers_cm-1": "11i 48 61 112 125 149 216 341 548", "structure_Å": "Br1 0.00 0.00 2.52; B2 1.77 0.05 1.37; Br3 3.20 1.10 2.51; Mo(s) -0.82 0.82 0.12; Mo(s) 1.65 0.36 -0.78; Mo(s) 2.45 -1.95 0.07; Mo(s) 3.31 2.25 0.11"}}, "notes": ["BBr* has no energy, as it relaxed to B* + Br*.", "Past the top further bonds part, to give B* + 2 Br*, so the path doesn't end at the equation's products, and any backward rate follows only from detailed balance."], "run_times": ["a search for a fragment's poses with the learned potential PET-MAD (87 atoms): 531 s on 16 vCPUs (AMD EPYC).", "a search for a step's saddles with the learned potential PET-MAD (87 atoms): 1,165 s on 16 vCPUs (Intel Xeon).", "rev-vdW-DF2 search for a saddle and its ends in our DFT code, with the learned potential PET-MAD choosing the steps (87 atoms): 3,070 s on 16 vCPUs (Intel Xeon).", "rev-vdW-DF2 relaxation of a slab in our DFT code (84 atoms): 71 s on 16 vCPUs (Intel Xeon).", "rev-vdW-DF2 single point on a slab in our DFT code, with a search for lower electronic states, 3 runs (84 to 87 atoms): 55 to 1,888 s each on 16 vCPUs (AMD EPYC, Intel Xeon).", "r²SCAN+rVV10 single point on a slab in our DFT code, with a search for lower electronic states, 2 runs (84 to 87 atoms): 183 to 367 s each on 16 vCPUs (AMD EPYC).", "optB88-vdW single point on a slab in our DFT code, with a search for lower electronic states, 2 runs (84 to 87 atoms): 81 to 103 s each on 16 vCPUs (AMD EPYC, Intel Xeon).", "RPBE single point on a slab in our DFT code, with a search for lower electronic states, 2 runs (84 to 87 atoms): 119 to 168 s each on 16 vCPUs (AMD EPYC, Intel Xeon).", "searches for saddles and their ends with a learned potential, and not DFT (87 atoms): 35 s on one shared H100.", "rev-vdW-DF2 force constants of an adsorbate by finite differences in our DFT code (87 atoms): 560 s on 16 vCPUs (AMD EPYC)."]}